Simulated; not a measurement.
{"formula": "NiIrZn", "space_group": "C2/m", "property": "Mössbauer parameters", "of": {"nucleus": "193Ir"}, "method": {"name": "r²SCAN", "program": "dft", "known_error": "These runs use's own PAW data, which differ from the ground state's."}, "notes": ["Spin–orbit coupling is left out, which can move the gradients at and beside Ir. In our tests it moved some heavy elements' by next to nothing, and Bi's in Bi₂Se₃ by over half.", "Where the asymmetry is near 1, the signs and Vzz's axis say little.", "The line was fitted to shifts from −2.26 to +0.26 mm/s, so one outside that range may be further off."], "structure": {"cell": {"a": 4.535, "b": 7.941, "c": 4.444, "beta": 108.39}, "sites": [["Ni", "2a", 0, 0, 0], ["Ni", "2d", 0, 0.5, 0.5], ["Ir", "4g", 0, 0.3369, 0], ["Zn", "4h", 0, 0.1629, 0.5]], "relaxed_in": "r²SCAN", "starting_structure": "a calculated one from the Alexandria database"}, "values": {"sites": {"Ir": {"isomer_shift_mm_per_s": 0.37, "quadrupole_splitting_mm_per_s": -0.59, "Vzz_1e21_V_per_m2": -3.45, "asymmetry": 0.84, "Vzz_axis": "at 40° to its shortest bond (to Ni)"}}}, "ground_state": {"method": "r²SCAN", "program": "dft", "energy_above_hull_meV_per_atom": 22, "magnetic_order": "none"}, "notes_on_the_results": {"notes": ["The parameters are for atoms at rest. Velocities are for the γ ray of 73 keV. The splitting has the sign of eQVzz, for the ground level's tabulated quadrupole moment Q of +751 mb (Stone, IAEA, INDC(NDS)-0833, 2021).", "At Ir, a coarser mesh of k-points changes the quadrupole splitting by 0.04 mm/s.", "By Löwdin's projections in the DFT code, Ir's d orbitals hold 8.17 electrons, and dxy + dx²−y² − (dxz + dyz)/2 − dz² is −0.39, with z along the axis of Vzz. These counts move charge from anions to cations, so they compare only between sites with like neighbours, and to about 0.03 electron. A positive imbalance makes Vzz more positive, but uneven p orbitals, which aren't counted, often outweigh it.", "The isomer shift is against Ir metal, from the density at the nucleus by a straight line that is fitted to the measured shifts of 7 sites. So few sites make the known error itself unsure, and five of them are complex ions, which we calculated in salts of our own choice."]}, "run_times": {"this_property": ["r²SCAN single point with electric field gradients (6 atoms, 5,616 k-points): 33 s on 16 vCPUs (Intel Xeon).", "r²SCAN single point with electric field gradients on a coarser k-mesh as a check (6 atoms, 2,304 k-points): 3.4 min on 4 vCPUs (Intel Xeon).", "r²SCAN single point (6 atoms, 1,344 k-points): 56 s on 4 vCPUs (AMD EPYC).", "Together these used 26 vCPU-minutes."]}}